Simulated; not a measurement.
{"formula": "YMgSi", "space_group": "P-62m", "property": "relaxed structure and formation energy", "method": {"name": "r²SCAN", "program": "dft", "known_error": "On alloys and other crystals with few anions or none in our tests, it missed measured formation enthalpies by 0.05 eV per atom and volumes by 1.5% on average. Its competing phases and elements may have used any of our builds. Put on one zero, their energies agreed within 0.13 meV per atom in nine of ten, but about one magnetic run in fifty ended in another state."}, "notes": ["A learned potential took the relaxation's first steps, and DFT finished it. No distortion of lower symmetry was looked for, except any that an order of spins or orbitals brings, so the crystal may be unstable against one.", "The hull is built from a list of measured and predicted phases of these elements, in the same method. Most of those were relaxed by a learned potential and then loosely by DFT, which in a few left the potential's cell as it was.", "In our tests the cohesive energies of 22 transition metals missed by 0.4 eV per atom on average, and a compound carries its elements' errors in proportion.", "The states at the Fermi level are averaged over about 0.1 eV.", "A label such as Si1 counts that element's sites, in the structure's order.", "The formation energy is relative to hcp Y (ferromagnetic in r²SCAN, unlike the real metal; the moments lower that metal by about 40 meV per Y atom), hcp Mg and diamond Si.", "Our list of phases has no other structure of this formula, so none was compared.", "r²SCAN can give a metal moments that are too large, or that the real one lacks, and can choose the wrong order."], "structure": {"cell": {"a": 7.309, "c": 4.201}, "sites": [["Y", "3f", 0.4033, 0, 0], ["Mg", "3g", 0.7491, 0, 0.5], ["Si", "1a", 0, 0, 0], ["Si", "2d", "1/3", "2/3", 0.5]], "relaxed_in": "r²SCAN", "before_relaxation": {"source": "a calculated one from the Alexandria database", "space_group": "P-62m", "cell": {"a": 7.309, "c": 4.201}, "sites": [["Y", "3f", 0.4044, 0, 0], ["Mg", "3g", 0.7524, 0, 0.5], ["Si", "1a", 0, 0, 0], ["Si", "2d", "1/3", "2/3", 0.5]]}}, "values": {"formation_energy_eV_per_atom": -0.562, "energy_above_hull_meV_per_atom": 93, "cohesive_energy_eV_per_atom": 4.06, "band_gap_eV": 0.0, "states_at_fermi_level_per_eV_per_atom": 0.39, "unenhanced_sommerfeld_coefficient_mJ_per_K2_per_mol_of_atoms": 0.92, "density_g_per_cm3": 3.62, "volume_Å3_per_atom": 21.6, "magnetic_order": "ferromagnetic", "kind_of_order_is_decided_in_this_method": true, "net_moment_μB_per_formula_unit": 0.87, "dimensions_of_bonding": 3, "is_polar": false, "nearest_neighbours_Å": {"Mg–Si": 2.79, "Y–Si": 2.95}, "neighbours": {"Y": "5 Si (1 at 2.95 and 4 at 3.06 Å) and 6 Mg (2 at 3.29 and 4 at 3.33 Å)", "Mg": "4 Si at 2.79 Å, 2 Mg at 3.18 Å and 6 Y (2 at 3.29 and 4 at 3.33 Å)", "Si1": "6 Mg at 2.79 Å and 3 Y at 2.95 Å", "Si2": "3 Mg at 2.79 Å and 6 Y at 3.06 Å"}, "shortest_distances_of_other_pairs_Å": {"Y–Y": 3.85}, "lowest_mixture_of_other_formulas": [{"formula": "Y2MgSi2", "space_group": "P4/mbm", "share_of_atoms": 0.833, "formation_energy_eV_per_atom": -0.786, "structure_is_from": "the Materials Project"}, {"formula": "Mg", "share_of_atoms": 0.167}], "energy_above_that_mixture_meV_per_atom": 93}, "run_times": {"relaxation_and_ground_state": ["The learned potential PET-MAD, first guess at the structure, which DFT may not use (9 atoms): 13 s on 4 vCPUs (AMD EPYC).", "r²SCAN single point, 10 runs (9 atoms): from 8 s (225 k-points, light settings) to 49 s (588 k-points, spin-polarised) on 4 vCPUs (Intel Xeon), summing to 5.1 min.", "r²SCAN single point, 5 runs (spin-polarised, light settings): from 13 s (18 atoms, 5×5×5 k-mesh) to 43 s (18 atoms, 180 k-points) on 16 vCPUs (Intel Xeon), summing to 2.2 min.", "r²SCAN relaxation, 4 runs (spin-polarised): from 21 s (9 atoms, 225 k-points, 5 steps) to 1.7 min (36 atoms, 75 k-points, 5 steps) on 16 vCPUs (Intel Xeon), summing to 4.8 min.", "r²SCAN relaxation (9 atoms, 225 k-points, 5 steps): 17 s on 4 vCPUs (Intel Xeon).", "r²SCAN single point with band energies (9 atoms, 588 k-points, bands at 120 k-points, spin-polarised): 23 s on 16 vCPUs (Intel Xeon).", "Together these used 2.4 vCPU-hours."]}}